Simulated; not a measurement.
{"series": "Core levels after adsorption of the hydrides of C, N, O and F on bare MgO(100)", "what_changes": "the element", "about": "These values are gathered from the members' own records, and the series may have further members that aren't given here. A pair of members is compared in the methods that have both. The methods disagree on it if two put it in opposite orders, each by more than any stated margin, and it's otherwise too close to tell if one is within that margin. Signs are counted likewise. A percentage is null where the mean size is within the margin. Agreement between methods doesn't show that they're right.", "quantities": [{"quantity": "shift of the named atom's line from the free molecule's, in eV", "methods_and_checks": ["Plane-wave PAW DFT in VASP 6.6.1, as the difference of total energies with and without a core hole, corrected on a surface for the hole's periodic images. Each functional takes the same structure, which r²SCAN+rVV10 in our DFT code relaxed, mostly from a learned potential's proposal. Each element's binding energies are tied to one measured line, so the functionals' agreement on their size shows little, and it's their changes between members that test them. The runs have a frozen core, and on our test molecules r²SCAN's 2p shifts of Al, Si, P and S were on average 6 to 7% larger than all-electron PySCF's, by up to 0.6 eV, and some metals' were off by as large a share or more. A small shift whose initial- and final-state parts nearly cancel can be off by a larger one. A member with unlike atoms of an element gives the sort that its note names. Unless the quantity names an element, that atom can be of another element from one member to the next, as the one that binds comes first. Outside metals each face has its own zero, its vacuum level, so a change of binding energy between faces includes that of their potentials, and spectra wouldn't show it as it stands. Members can differ in their site and coverage, and their own records have the known errors."], "members": [{"member": "NH3", "note": "1s of N in NH3, bonded to 3 H, and to Mg of the surface; counted from free NH3's N bonded to 3 H", "r²SCAN": -0.21, "HSE06": -0.2, "PBEsol": -0.3}, {"member": "H2O", "note": "1s of O in H2O, bonded to 2 H, and to Mg of the surface; counted from free H2O's O bonded to 2 H", "r²SCAN": -1.99, "HSE06": -2.01, "PBEsol": -2.07}], "agreement": {"margin": 0.1, "all methods": {"on_each_member's_sign": {"agree": 2, "disagree": 0}, "on_each_pair's_order": {"agree": 1, "disagree": 0}}, "HSE06 against r²SCAN": {"on_each_member's_sign": {"agree": 2, "disagree": 0}, "on_each_pair's_order": {"agree": 1, "disagree": 0}, "mean_difference": -0.005, "mean_absolute_difference_as_percent_of_the_mean_size": 1.4, "mean_absolute_difference_in_changes_between_members_as_percent_of_their_mean_size": 1.7}, "PBEsol against r²SCAN": {"on_each_member's_sign": {"agree": 2, "disagree": 0}, "on_each_pair's_order": {"agree": 1, "disagree": 0}, "mean_difference": -0.085, "mean_absolute_difference_as_percent_of_the_mean_size": 7.7, "mean_absolute_difference_in_changes_between_members_as_percent_of_their_mean_size": 0.6}}}, {"quantity": "shift from the substrate's own line, of a surface atom that the species has changed, in eV", "methods_and_checks": ["Plane-wave PAW DFT in VASP 6.6.1, as the difference of total energies with and without a core hole, corrected on a surface for the hole's periodic images. Each functional takes the same structure, which r²SCAN+rVV10 in our DFT code relaxed, mostly from a learned potential's proposal. Each element's binding energies are tied to one measured line, so the functionals' agreement on their size shows little, and it's their changes between members that test them. The runs have a frozen core, and on our test molecules r²SCAN's 2p shifts of Al, Si, P and S were on average 6 to 7% larger than all-electron PySCF's, by up to 0.6 eV, and some metals' were off by as large a share or more. A small shift whose initial- and final-state parts nearly cancel can be off by a larger one. A member with unlike atoms of an element gives the sort that its note names. Unless the quantity names an element, that atom can be of another element from one member to the next, as the one that binds comes first. Outside metals each face has its own zero, its vacuum level, so a change of binding energy between faces includes that of their potentials, and spectra wouldn't show it as it stands. Members can differ in their site and coverage, and their own records have the known errors."], "members": [{"member": "NH3", "note": "2p3/2 of surface Mg bonded to 5 O, and to N of the species", "r²SCAN": 0.4, "HSE06": 0.45, "PBEsol": 0.41}, {"member": "H2O", "note": "2p3/2 of surface Mg bonded to 5 O, and to O of the species", "r²SCAN": 0.6, "HSE06": 0.65, "PBEsol": 0.59}], "agreement": {"margin": 0.1, "all methods": {"on_each_member's_sign": {"agree": 2, "disagree": 0}, "on_each_pair's_order": {"agree": 1, "disagree": 0}}, "HSE06 against r²SCAN": {"on_each_member's_sign": {"agree": 2, "disagree": 0}, "on_each_pair's_order": {"agree": 1, "disagree": 0}, "mean_difference": 0.05, "mean_absolute_difference_as_percent_of_the_mean_size": 10.0, "mean_absolute_difference_in_changes_between_members_as_percent_of_their_mean_size": 0.0}, "PBEsol against r²SCAN": {"on_each_member's_sign": {"agree": 2, "disagree": 0}, "on_each_pair's_order": {"agree": 1, "disagree": 0}, "mean_difference": 0.0, "mean_absolute_difference_as_percent_of_the_mean_size": 2.0, "mean_absolute_difference_in_changes_between_members_as_percent_of_their_mean_size": 10.0}}}]}